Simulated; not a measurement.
{"formula": "KAgSbSe3", "space_group": "P2_1/m", "property": "relaxed structure and formation energy", "method": {"name": "r²SCAN+rVV10", "program": "dft"}, "notes": ["A learned potential took the relaxation's first steps, and DFT finished it. No distortion of lower symmetry was looked for, except any that an order of spins or orbitals brings, so the crystal may be unstable against one.", "The values with spin–orbit coupling rest on a further run, with no atom moved. All the others leave it out.", "The hull is built from a list of measured and predicted phases of these elements, in the same method. Most of those were relaxed by a learned potential and then loosely by DFT, which in a few left the potential's cell as it was.", "In our tests the cohesive energies of 22 transition metals missed by 0.4 eV per atom on average, and a compound carries its elements' errors in proportion.", "The states at the Fermi level are averaged over about 0.1 eV.", "A label such as Se1 counts that element's sites, in the structure's order.", "The formation energy is relative to bcc K, fcc Ag, rhombohedral Sb and trigonal Se.", "Our list of phases has no other structure of this formula, so none was compared."], "structure": {"cell": {"a": 8.807, "b": 4.068, "c": 9.488, "beta": 106.02}, "sites": [["K", "2e", 0.2084, 0.25, 0.2612], ["Ag", "2e", 0.0685, 0.25, 0.595], ["Sb", "2e", 0.674, 0.25, 0.1371], ["Se", "2e", 0.1142, 0.25, 0.8884], ["Se", "2e", 0.543, 0.25, 0.8379], ["Se", "2e", 0.755, 0.25, 0.4498]], "relaxed_in": "r²SCAN+rVV10", "before_relaxation": {"source": "a calculated one from the Alexandria database", "space_group": "P2_1/m", "cell": {"a": 9.109, "b": 4.153, "c": 9.662, "beta": 106.86}, "sites": [["K", "2e", 0.2056, 0.25, 0.2564], ["Ag", "2e", 0.07, 0.25, 0.5954], ["Sb", "2e", 0.6703, 0.25, 0.1376], ["Se", "2e", 0.1241, 0.25, 0.8859], ["Se", "2e", 0.5409, 0.25, 0.8397], ["Se", "2e", 0.7623, 0.25, 0.4506]]}}, "values": {"formation_energy_eV_per_atom": -0.513, "energy_above_hull_meV_per_atom": 65, "cohesive_energy_eV_per_atom": 3.01, "band_gap_eV": 0.0, "states_at_fermi_level_per_eV_per_atom": 0.58, "unenhanced_sommerfeld_coefficient_mJ_per_K2_per_mol_of_atoms": 1.36, "density_g_per_cm3": 5.14, "volume_Å3_per_atom": 27.23, "magnetic_order": "none", "formation_energy_with_spin_orbit_eV_per_atom": -0.509, "band_gap_with_spin_orbit_eV": 0.0, "states_at_fermi_level_with_spin_orbit_per_eV_per_atom": 0.59, "dimensions_of_bonding": 3, "is_polar": false, "nearest_neighbours_Å": {"Ag–Se": 2.66, "Sb–Se": 2.75, "K–Se": 3.31}, "neighbours": {"K": "7 Se at 3.31 to 3.46 Å", "Ag": "4 Se (2 at 2.66, 1 at 2.70 and 1 at 2.72 Å) and 2 Ag at 2.76 Å [AgSe₄ tetrahedron, angles 100 to 118°]", "Sb": "6 Se (1 at 2.75, 2 at 2.82 and 3 at 2.85 Å) [SbSe₆ octahedron, angles 84 to 96°]", "Se1": "1 Ag at 2.70 Å, 2 Sb at 2.82 Å and 3 K (1 at 3.40 and 2 at 3.46 Å)", "Se2": "3 Sb (1 at 2.75 and 2 at 2.85 Å) and 2 K at 3.31 Å", "Se3": "3 Ag (2 at 2.66 and 1 at 2.72 Å), 1 Sb at 2.85 Å and 2 K at 3.36 Å"}, "shortest_distances_of_other_pairs_Å": {"Ag–Sb": 3.54, "K–Ag": 3.7, "Sb–Sb": 3.99}, "lowest_mixture_of_other_formulas": [{"formula": "KSbSe2", "space_group": "P-1", "share_of_atoms": 0.667, "formation_energy_eV_per_atom": -0.814, "structure_is_from": "the Materials Project"}, {"formula": "AgSe2", "space_group": "Pa-3", "share_of_atoms": 0.167, "formation_energy_eV_per_atom": -0.088, "structure_is_by_analogy": true}, {"formula": "Ag2Se", "space_group": "P2_12_12_1", "share_of_atoms": 0.167, "formation_energy_eV_per_atom": -0.125, "structure_is_from": "the Materials Project"}], "energy_above_that_mixture_meV_per_atom": 65}, "notes_on_the_results": {"notes": ["Through its 4 Se, Ag shares edges with 2 Ag and 2 Sb, and corners with 2 Ag (Ag–Se–Ag 100°) and 1 Sb. Through its 6 Se, Sb shares edges with 2 Ag and 4 Sb, and a corner with 1 Ag. That count leaves out K.", "No lower state came from starting with parallel or opposed spins."], "on_the_method": {"known_error": "On compounds with a large volume per atom in our tests, it missed measured formation enthalpies by 0.06 eV per atom and volumes by 1.7% on average. Its competing phases and elements may have used any of our builds. Put on one zero, their energies agreed within 0.13 meV per atom in nine of ten, but about one magnetic run in fifty ended in another state."}}, "run_times": {"relaxation_and_ground_state": ["The learned potential PET-MAD, first guess at the structure, which DFT may not use (12 atoms): 9 s on 4 vCPUs (AMD EPYC).", "r²SCAN+rVV10 single point (12 atoms, 30 k-points, spin-polarised): 37 s on 4 vCPUs (Intel Xeon).", "r²SCAN+rVV10 single point, 11 runs (12 atoms): from 13 s (100 k-points, spin-polarised, light settings) to 41 s (294 k-points) on 16 vCPUs (Intel Xeon), summing to 3.6 min.", "r²SCAN+rVV10 relaxation (12 atoms, 120 k-points, 7 steps): 42 s on 16 vCPUs (Intel Xeon).", "r²SCAN+rVV10 single point with band energies (12 atoms, 144 k-points, bands at 216 k-points): 27 s on 16 vCPUs (Intel Xeon).", "r²SCAN+rVV10 single point with density of states (12 atoms, 70 k-points, 560-point k-mesh for the density of states): 31 s on 16 vCPUs (Intel Xeon).", "r²SCAN+rVV10+SOC single point with density of states (12 atoms, 70 k-points, 560-point k-mesh for the density of states): 85 s on 16 vCPUs (Intel Xeon).", "Together these used 1.8 vCPU-hours."]}}